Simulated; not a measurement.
{"formula": "WAlSi", "space_group": "I4mm", "property": "electric field gradients and quadrupole couplings", "method": {"name": "r²SCAN", "program": "dft", "known_error": "In our tests on 74 crystals, 83 quadrupole couplings of various elements lay typically 10% from the measured ones, and within 25% four times in five, though small ones can be far off."}, "notes": ["The gradients are for atoms at rest. Vzz is the tensor's principal value of largest size. A coupling is the size of eQVzz/h, for the isotope's tabulated quadrupole moment Q (Stone, IAEA, INDC(NDS)-0833, 2021).", "Spin–orbit coupling is left out, which can move the gradients at and beside W. In our tests it moved some heavy elements' by next to nothing, and Bi's in Bi₂Se₃ by over half.", "We haven't compared a gradient at W with measurement, so the known error doesn't cover it."], "caution": "Some of these results are doubtful; see the notes after them.", "values": {"sites": {"W": {"Vzz_1e21_V_per_m2": -5.25, "asymmetry": 0.0}, "Al": {"Vzz_1e21_V_per_m2": -1.94, "asymmetry": 0.0, "Vzz_axis": "along c (along its bonds to Si and W)", "isotope": "27Al", "quadrupole_coupling_size_MHz": 6.89, "highest_NQR_line_MHz": 2.07}, "Si": {"Vzz_1e21_V_per_m2": 0.8, "asymmetry": 0.0}}}, "structure": {"cell": {"a": 3.208, "c": 8.316}, "sites": [["W", "2a", 0, 0, 0], ["Al", "2a", 0, 0, 0.3234], ["Si", "2a", 0, 0, 0.6535]], "relaxed_in": "r²SCAN", "starting_structure": "a calculated one from the Alexandria database"}, "ground_state": {"method": "r²SCAN", "program": "dft", "energy_above_hull_meV_per_atom": 68, "magnetic_order": "none"}, "notes_on_the_results": {"notes": ["By Löwdin's projections, Al's p orbital along the axis of Vzz holds 0.80 electrons, and the two across it 0.72 each on average. These counts move charge from anions to cations, so they compare only between sites with like neighbours, and to about 0.03 electron. In our tests an imbalance of under 0.2 electron followed the gradient poorly.", "At W and Si, a coarser mesh of k-points may change the gradient by up to a quarter, or by 0.04 × 10²¹ V/m² where it is small.", "The remaining notes are on the crystal's structure and ground state.", "The crystal lies 68 meV per atom above another structure of this formula, one built by analogy with a form of MoAlGe, in space group P3_212."]}, "run_times": {"this_property": ["r²SCAN single point with electric field gradients (3 atoms, 23,328 k-points): 17 s on 16 vCPUs (Intel Xeon).", "r²SCAN single point with electric field gradients (3 atoms, 9,375 k-points): 17 s on 4 vCPUs (Intel Xeon).", "r²SCAN single point (3 atoms, 5,400 k-points): 13 s on 4 vCPUs (Intel Xeon).", "Together these used 6.5 vCPU-minutes."]}}